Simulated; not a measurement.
{"formula": "Ca(NH3)(H5BN)2", "space_group": "P2_1/c", "property": "band gap", "method": {"name": "HSE06, without phonons or spin–orbit coupling, but for the values that name the coupling", "program": "dft"}, "notes": ["HSE06's band edges were sought on its k-mesh, at points where the ground state's bands lie at or near their edges, and where its own levels pointed to a narrower gap. So a place that symmetry doesn't fix is usually taken from those bands, and is only rough.", "Coordinates of k are in the reciprocal axes of the conventional cell."], "values": {"band_gap_eV": 6.04, "gap_type": "indirect", "valence_top_at": "zone-boundary point k = (0.5, 0, 0)", "conduction_bottom_at": "near k = (0.26, 0, −0.52)", "least_direct_gap_eV": 6.12, "least_direct_gap_at": "zone-boundary point k = (0.5, 0, 0)", "band_gap_with_spin_orbit_eV": 6.04}, "structure": {"cell": {"a": 10.09, "b": 7.017, "c": 9.876, "beta": 117.35}, "sites": [["Ca", "4e", 0.2076, 0.2217, 0.4002], ["B", "4e", 0.1057, 0.5871, 0.735], ["B", "4e", 0.3483, 0.0973, 0.7325], ["N", "4e", 0.0377, 0.7426, 0.6148], ["N", "4e", 0.2823, 0.5412, 0.5155], ["N", "4e", 0.4209, 0.1115, 0.6244], ["H", "4e", 0.0465, 0.0664, 0.1797], ["H", "4e", 0.0309, 0.7037, 0.5128], ["H", "4e", 0.0971, 0.6341, 0.1439], ["H", "4e", 0.0831, 0.6141, 0.8467], ["H", "4e", 0.2147, 0.152, 0.6669], ["H", "4e", 0.2664, 0.5622, 0.6091], ["H", "4e", 0.2433, 0.5626, 0.7893], ["H", "4e", 0.2312, 0.6523, 0.444], ["H", "4e", 0.3476, 0.5662, 0.2743], ["H", "4e", 0.3934, 0.5601, 0.5511], ["H", "4e", 0.4702, 0.5123, 0.1195], ["H", "4e", 0.4112, 0.2012, 0.846], ["H", "4e", 0.4981, 0.7125, 0.8432]], "relaxed_in": "r²SCAN+rVV10", "starting_structure": "a measured one from the Crystallography Open Database"}, "ground_state": {"method": "r²SCAN+rVV10", "program": "dft", "energy_above_hull_meV_per_atom": 22, "band_gap_eV": 5.01, "magnetic_order": "none"}, "notes_on_the_results": {"notes": ["Spin–orbit coupling doesn't change the gap in r²SCAN on this structure, and so is taken not to change HSE06's.", "The remaining notes are on the crystal's structure and ground state.", "Its volume ends 9% smaller than in the measured structure from which it began. The calculation leaves out thermal and zero-point expansion."], "on_the_method": {"known_error": "In our tests on 19 crystals other than halides to which it gave over 6 eV, HSE06 missed the measured gap, mostly an edge of absorption, by 0.65 eV on average, and was usually too narrow."}}, "run_times": {"this_property": ["HSE06 single point with band energies (76 atoms, 12 k-points, bands at 5 k-points): 46 s on 32 vCPUs (AMD EPYC).", "r²SCAN single point, 2 runs (76 atoms): 10 s (16 k-points) and 14 s (72 k-points) on 16 vCPUs (AMD EPYC).", "r²SCAN single point with band energies, 2 runs (76 atoms, 16 k-points): 19 s (bands at 44 k-points) and 26 s (bands at 69 k-points) on 16 vCPUs (AMD EPYC).", "r²SCAN+SOC single point with band energies (76 atoms, 16 k-points, with a search for the band edges over many further k-points): 38 s on 16 vCPUs (AMD EPYC).", "Together these used 53 vCPU-minutes.", "Of these, the runs added for a study of the band edges with spin–orbit coupling (methods run: r²SCAN, r²SCAN+SOC) used 29 vCPU-minutes.", "A calculation may also rest on runs that weren't added for it."]}}